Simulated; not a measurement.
{"formula": "KMnPuBr6", "space_group": "P-31c", "property": "magnetic ground state among collinear orders", "method": {"name": "r²SCAN+U (U = 1.7 eV on Mn and 1 eV on Pu)", "program": "dft", "known_error": "On oxides and halides with a U in our tests, it told rightly whether a magnet has a net moment or is an antiferromagnet in 158 of 184, missed measured ordered moments by 0.3 μB on average, and gave an order to 10 of 11 that really have none."}, "notes": ["The moments are spins alone, and a site's is that within a sphere whose radius is about 0.4 of its atom's shortest bond.", "The values with spin–orbit coupling rest on a further run, with no atom moved and the spins started along c. All the others leave it out. A small change in an actinide's spin doesn't show that the coupling matters little.", "The moments on plutonium are the spins alone, without the orbital moment, which opposes the spin and is usually as large or larger. The real moments on plutonium, and their order, may be quite different, or they may vanish. With five 5f electrons plutonium's real moment is about 1 μB at most, and with six it is zero, so a larger spin here doesn't mean a larger real moment.", "In our tests on five chlorides and bromides, the gap in r²SCAN with a U was up to 1.5 eV too narrow.", "With spin–orbit coupling a gap in r²SCAN+U is usually too narrow, so it needn't be nearer the real one than the gap without."], "caution": "Some of these results are doubtful; see the notes after them.", "structure": {"cell": {"a": 7.249, "c": 14.17}, "sites": [["K", "2b", 0, 0, 0], ["Mn", "2c", "1/3", "2/3", 0.25], ["Pu", "2d", "2/3", "1/3", 0.25], ["Br", "12i", 0.0185, 0.375, 0.1379]], "relaxed_in": "r²SCAN+U (U = 1.7 eV on Mn and 1 eV on Pu)", "starting_structure": "a calculated one from the Alexandria database"}, "values": {"magnetic_order": "antiferromagnetic", "kind_of_order_is_decided_in_this_method": true, "net_moment_μB_per_formula_unit": 0.0, "site_moments_μB": {"Mn": [4.58, -4.58], "Pu": [4.81, -4.81], "Br": [0.04, -0.04]}, "with_spin_orbit": {"sizes_of_spin_moments_μB": {"Mn": 4.58, "Pu": 4.65}}, "without_it_on_the_same_k_points": {"sizes_of_spin_moments_μB": {"Mn": 4.58, "Pu": 4.81}}, "list_of_orders": [{"order": "the ground state's order (spins opposed in all of the Mn–Pu pairs at 4.18 Å, all at 4.20 Å and none at 7.08 Å)", "energy_meV_per_magnetic_atom": -1.5}, {"order": "spins opposed in all of the Mn–Pu pairs at 4.18 Å, all at 4.20 Å and half at 7.08 Å", "energy_meV_per_magnetic_atom": -1.4}, {"order": "Mn opposed to Pu (spins opposed in all of the Mn–Pu pairs at 4.18 Å, all at 4.20 Å and all at 7.08 Å)", "energy_meV_per_magnetic_atom": -1.4}, {"order": "spins opposed in all of the Mn–Pu pairs at 4.18 Å, half at 4.20 Å and none at 7.08 Å", "energy_meV_per_magnetic_atom": -1.1}, {"order": "parallel spins", "energy_meV_per_magnetic_atom": 0}]}, "ground_state": {"method": "r²SCAN+U", "program": "dft", "energy_above_hull_meV_per_atom": 20}, "notes_on_the_results": {"notes": ["By their coarse meshes of k-points, the list's energies can be several meV off.", "Spins are opposed in all of the Mn–Pu pairs at 4.19 Å. The spins form alternating (100) layers, 2.1 to 4.2 Å apart.", "This is the lowest state found from 19 collinear starts. The list's distances and energies, per Mn or Pu atom, are from rougher runs with fewer k-points, on the structure relaxed from parallel spins. With the two compared states relaxed and with the full k-points, this state lies 1.6 meV per Mn or Pu atom below parallel spins. The list leaves out further states, from −1.1 up.", "An order of the f orbitals strains the crystal by up to 0.2% and shifts atoms by up to 0.02 Å, which is averaged out in the structure that is given.", "The electrons with a U may settle in several states, and this is the lowest that a search found in this cell. The orbitals with a U have less symmetry than the starting structure, and the atoms were free to follow. A run that starts from free atoms' orbitals, with high parallel spins, ends instead in a metal. That lies 54 meV per atom above the lowest state that a search of the orbitals finds, with both on a starting guess that a learned potential had relaxed and DFT hadn't."]}}